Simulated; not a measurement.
{"formula": "Ga2AlN3", "space_group": "Imm2", "property": "Seebeck coefficient against doping and temperature", "of": {"carriers": "electrons"}, "method": {"name": "Boltzmann equation at a constant relaxation time, on HSE06's bands with spin–orbit coupling, as our own script fitted them to its levels and r²SCAN's", "program": "The DFT code and BoltzTraP2 26.3.1"}, "notes": ["BoltzTraP2 interpolated the bands from 531 k-points that symmetry leaves distinct, and misses further points near the edges by about 1 meV.", "Each mass is that of one parabolic band with as many electrons and the same conductivity or Seebeck coefficient.", "The values without an axis are for grains of all orientations side by side.", "While one sign of carrier conducts, the coefficient depends on how the relaxation time changes with energy, and not on its length. The second set of values has scattering in proportion to the density of states, which in doped crystals missed measurements by more, nearly always falling short, and sometimes had the wrong sign.", "The highest power factor is sought among the dopings of 10¹⁷ to 10²¹ per cm³ that give the coefficient the carriers' own sign, and leave the Fermi level within 0.5 eV of the gap.", "Doping only moves the Fermi level in the static crystal's bands, which is crude at 10²¹ per cm³. Phonon drag and polarons are left out, and whether the crystal can be so doped or so heated isn't calculated.", "The remaining notes are on the crystal's structure and ground state.", "The gap in r²SCAN is typically 20 to 30% too narrow, by our tests."], "caution": "Some of these results are doubtful; see the notes after them.", "values": {"net_doping_per_cm3": [1e+18, 1e+19, 1e+20, 1e+21], "seebeck_coefficient_microvolt_per_K": {"300 K": [-311, -133, -35, null], "600 K": [-400, -210, -69, null], "900 K": [-455, -261, -101, null]}, "seebeck_coefficient_with_scattering_by_density_of_states_microvolt_per_K": {"300 K": [-262, -97, -18, null], "600 K": [-350, -164, -38, null], "900 K": [-402, -210, -58, null]}, "seebeck_coefficient_by_axis_microvolt_per_K": {"a": {"300 K": [-310, -134, -35, null], "600 K": [-400, -210, -69, null], "900 K": [-454, -261, -101, null]}, "b": {"300 K": [-310, -133, -35, null], "600 K": [-400, -210, -69, null], "900 K": [-454, -261, -101, null]}, "c": {"300 K": [-311, -134, -35, null], "600 K": [-401, -210, -69, null], "900 K": [-455, -261, -102, null]}}, "conductivity_over_relaxation_time_1e18_per_ohm_m_s": {"300 K": [0.11, 1.1, 9.9, null], "600 K": [0.11, 1.1, 9.8, null], "900 K": [0.11, 1.1, 9.6, null]}, "conductivity_over_relaxation_time_by_axis_1e18_per_ohm_m_s": {"a": {"300 K": [0.12, 1.2, 10, null], "600 K": [0.11, 1.1, 10, null], "900 K": [0.11, 1.1, 9.8, null]}, "b": {"300 K": [0.11, 1.1, 9.8, null], "600 K": [0.11, 1.1, 9.7, null], "900 K": [0.11, 1.0, 9.5, null]}, "c": {"300 K": [0.11, 1.1, 9.7, null], "600 K": [0.11, 1.1, 9.6, null], "900 K": [0.1, 1.0, 9.4, null]}}, "fermi_level_above_the_conduction_band_bottom_eV": {"300 K": [-0.02, 0.06, 0.3, null], "600 K": [-0.11, 0.03, 0.29, null], "900 K": [-0.21, -0.02, 0.28, null]}, "conductivity_mass_in_electron_masses": {"300 K": [0.25, 0.25, 0.28, null], "600 K": [0.26, 0.26, 0.29, null], "900 K": [0.27, 0.27, 0.29, null]}, "seebeck_mass_in_electron_masses": {"300 K": [0.24, 0.24, 0.25, null], "600 K": [0.24, 0.24, 0.26, null], "900 K": [0.25, 0.25, 0.26, null]}, "highest_power_factor_over_relaxation_time_1e10_W_per_m_K2_s": {"300 K": 2.0, "600 K": 5.5, "900 K": 10}, "doping_at_that_power_factor_per_cm3": {"300 K": 1e+19, "600 K": 3e+19, "900 K": 6e+19}, "seebeck_coefficient_at_that_power_factor_microvolt_per_K": {"300 K": -131, "600 K": -136, "900 K": -132}, "gap_of_these_bands_eV": 3.76}, "structure": {"cell": {"a": 3.151, "b": 9.453, "c": 4.451}, "sites": [["Ga", "4d", 0, 0.3341, 0], ["Al", "2a", 0, 0, 0.0011], ["N", "2b", 0, 0.5, 0.7377], ["N", "4d", 0, 0.1627, 0.7565]], "relaxed_in": "r²SCAN", "starting_structure": "a calculated one from the Alexandria database"}, "ground_state": {"method": "r²SCAN", "program": "dft", "energy_above_hull_meV_per_atom": 13, "magnetic_order": "none"}, "notes_on_the_results": {"notes": ["The bands are r²SCAN's, corrected by a fit to HSE06's own levels at 69 k-points. Near the edges the fit misses a point that is left out of it by about 1 meV, on average.", "The bands have a gap of 3.76 eV, against a gap of 2.96 eV in r²SCAN with spin–orbit coupling.", "Within 0.3 eV of their bottom, the conduction bands have minima at Γ (one valley).", "A null Seebeck coefficient at one doping is where the Fermi level would lie over 0.5 eV beyond the gap, which wasn't calculated."], "on_the_method": {"known_error": "In our only tests with gaps over 1 eV in r²SCAN, on three oxides and TiCoSb, whose gaps reach 2.2 eV, it fell short of all 14 measured coefficients, typically by a third."}}, "run_times": {"this_property": ["r²SCAN+SOC single point with band energies, 3 runs (6 atoms, 135 k-points): from 10 s (bands at 98 k-points) to 18 s (bands at 254 k-points) on 16 vCPUs (AMD EPYC), summing to 41 s.", "r²SCAN+SOC single point with band energies, 3 runs (6 atoms, 135 k-points): from 10 s (bands at 9 k-points) to 11 s (bands at 21 k-points) on 4 vCPUs (AMD EPYC), summing to 31 s.", "Gaussian-process model of a hybrid's correction to the bands, 3 runs: 2 to 3 s each on 4 vCPUs (Intel Xeon), summing to 8 s.", "HSE06+SOC single point with band energies, 2 runs (6 atoms, 72 k-points, light settings): 49 s (bands at 28 k-points) and 54 s (bands at 20 k-points) on 16 vCPUs (AMD EPYC).", "BoltzTraP2, band interpolation and Boltzmann transport (6 atoms, 10 bands, 531 irreducible k-points): 33 s on 4 vCPUs (AMD EPYC).", "BoltzTraP2, band interpolation and search for valleys (6 atoms, 10 bands, 531 irreducible k-points): 29 s on 4 vCPUs (AMD EPYC).", "Together these used 45 vCPU-minutes."]}}